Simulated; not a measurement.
{"formula": "TlPb2YBr8", "space_group": "P2/m", "property": "orbital make-up of the electronic states", "method": {"name": "r²SCAN+rVV10, with Löwdin's projections of the states", "program": "our DFT code", "known_error": "In our tests on 61 crystals, our DFT code and VASP agreed within 0.05 eV on a centre and 1 point on a share nine times in ten, but another choice of orbitals often changes a share by 10 to 60% of itself, and typically moves a centre by 0.1 eV, or by 0.3 for an early metal's d and 0.7 for a metal's p."}, "notes": ["Our DFT code projects the states on free atoms' orbitals, made orthogonal by Löwdin's method, and our own script averages over energy, so counts and shares are approximate.", "A shell's centre is the mean energy of the middle 80% of its filled states, over all its element's atoms, and its marks are the means around their 10% and 90% points. Its count includes its share of the bonds, so a formally empty shell has one too.", "Energies are from the valence-band top, and states are counted down to −17 eV. A shell may have gaps between its marks, so its centre is a mean and needn't be a level. Weight in a distant band can pull a mark far out, and the centre too.", "The shares of the highest filled and the lowest empty state are means over any states that are degenerate with them. Those within 0.3 eV can differ, since a flatter band nearby can outweigh that state.", "The rest of the states lies in shells that aren't named, such as most elements' outer s, or in no orbital, as between the atoms. Most metals' empty p shells aren't projected on, so their neighbours' counts and shares take in part of that weight.", "The d shell of Y is wide enough to take in part of the neighbours' states, so its weight in the filled states can be too high.", "These states are calculated without spin–orbit coupling, which would split Br 4p, Pb 6p and Tl 6p.", "The remaining notes are on the crystal's structure and ground state.", "The gap of a halide in r²SCAN+rVV10 is typically 25 to 35% too narrow, by our tests.", "With spin–orbit coupling a gap in r²SCAN+rVV10 is usually too narrow, so it needn't be nearer the real one than the gap without."], "structure": {"cell": {"a": 6.733, "b": 9.066, "c": 7.085, "beta": 90.71}, "sites": [["Tl", "1a", 0, 0, 0], ["Pb", "2l", 0.5, 0.2499, 0.5], ["Y", "1b", 0, 0.5, 0], ["Br", "2m", 0.2558, 0, 0.6234], ["Br", "2n", 0.2267, 0.5, 0.6672], ["Br", "4o", 0.2516, 0.2819, 0.1434]], "relaxed_in": "r²SCAN+rVV10", "starting_structure": "a calculated one from the Alexandria database"}, "values": {"filled_shells": {"Tl 6s": {"electrons_per_atom": 2.0, "centre_eV": -3.28, "lower_mark_eV": -4.7, "upper_mark_eV": -0.3}, "Tl 6p": {"electrons_per_atom": 0.8, "centre_eV": null, "lower_mark_eV": null, "upper_mark_eV": -1.5}, "Pb 6s": {"electrons_per_atom": 2.0, "centre_eV": -6.83, "lower_mark_eV": -8.0, "upper_mark_eV": -1.1}, "Pb 6p": {"electrons_per_atom": 1.3, "centre_eV": null, "lower_mark_eV": null, "upper_mark_eV": -1.9}, "Y 4d": {"electrons_per_atom": 1.6, "centre_eV": null, "lower_mark_eV": null, "upper_mark_eV": -1.4}, "Br 4p": {"electrons_per_atom": 5.4, "centre_eV": -1.97, "lower_mark_eV": -3.3, "upper_mark_eV": -0.9}}, "shares_within_0.3_eV_of_the_valence_band_top_percent": {"Br 4p": 65, "Tl 6s": 29, "Pb 6s": 2, "Pb 6p": 1, "Y 4d": 1, "the rest": 1}, "shares_within_0.3_eV_of_the_conduction_band_bottom_percent": {"Pb 6p": 63, "Y 4d": 19, "Br 4p": 6, "Tl 6p": 2, "the rest": 10}, "shares_of_the_highest_filled_state_percent": {"Br 4p": 67, "Tl 6s": 28, "Pb 6s": 3, "the rest": 1}, "shares_of_the_lowest_empty_state_percent": {"Pb 6p": 78, "Br 4p": 5, "Y 4d": 5, "the rest": 11}}, "ground_state": {"method": "r²SCAN+rVV10", "program": "our DFT code", "energy_above_hull_meV_per_atom": 63, "magnetic_order": "none"}, "notes_on_the_results": {"notes": ["Part of Tl 6p lies far down, among the s bands, which pull its lower mark down to −14.3 eV, and can pull its centre too, which comes out at −4.50 eV, so neither is given as a value.", "Part of Pb 6p lies far down, among the s bands, which pull its lower mark down to −14.2 eV, and can pull its centre too, which comes out at −4.03 eV, so neither is given as a value.", "Part of Y 4d lies far down, among the s bands, which pull its lower mark down to −13.5 eV, and can pull its centre too, which comes out at −3.53 eV, so neither is given as a value."]}, "run_times": {"this_property": ["Our DFT code, r²SCAN+rVV10 single point with density of states (12 atoms, 48 k-points, 432-point k-mesh for the density of states): 37 s on 16 vCPUs (Intel Xeon)."]}}